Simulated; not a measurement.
{"formula": "ZnSnSb2", "space_group": "I-42d", "property": "a calculation that gave no result", "of": "the electronic and static permittivities, Born charges and optical vibrations at Γ", "method": {"name": "the dielectric response, starting from the crystal as relaxed in HSE06", "program": "our DFT code", "in_general": "Perturbation theory gives the electronic permittivity and, except in most magnets, the Born charges. Where it can't take the ground state's functional, another stands in. Harmonic vibrations give the ions' part. Against measurements, r²SCAN's electronic permittivity was typically 5% off (HSE06's 2%), at worst 31% high or 66% low, and the top frequency 3%. Across 120 crystals, r²SCAN's static permittivity was typically 4% off below 20, and 21% above. Our DFT code gives the electrons' response and force constants. A repeat uses VASP. Our own scripts take slopes where runs give only forces or Berry phases, impose symmetry and sum rules, find the modes, and apply Gonze and Lee's formulas."}, "notes": ["Its times may leave out other runs that it had begun."], "structure": {"cell": {"a": 6.321, "c": 12.68}, "sites": [["Zn", "4a", 0, 0, 0], ["Sn", "4b", 0, 0, 0.5], ["Sb", "8d", 0.2277, 0.25, 0.125]], "relaxed_in": "HSE06", "starting_structure": "a calculated one from the Materials Project"}, "notes_on_the_results": {"notes": ["The electrons, or their response, did not reach self-consistency."]}, "run_times": {"this_calculation": ["Our DFT code, HSE06 DFPT Γ-point phonons with their ground state, with its SCF unconverged, 2 runs (8 atoms, 16 k-points): 13 to 30 s each on 16 vCPUs."]}}